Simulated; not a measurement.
{"material": "ZrO2 with Gd on 3.12% of the cation sites, Sc on 3.12% of the cation sites and compensating vacancies on 1.56% of the O sites, stress-free", "series": ["ZrO2 with 1 X on cation sites, 1 Sc on cation sites and 1 anion vacancy, in a cell of 32 formula units, stress-free: the element X changes", "Fluorite oxides with 1 Gd on cation sites, 1 Sc on cation sites and 1 anion vacancy, in a cell of 32 formula units, stress-free: the host changes", "ZrO2 with n Gd on cation sites, n Sc on cation sites and n anion vacancies, in a cell of 32 formula units, stress-free: the number n changes"], "method": "Plane-wave PAW DFT in our DFT code, with static nuclei, in a neutral periodic cell of 32 formula units, Zr30GdScO63. Structures were searched with the learned potential PET-MAD, which also proposed the steps, and relaxed on r²SCAN+rVV10's forces at the k-point (¼, ¼, ¼). Values in r²SCAN, PBEsol and LDA are each relaxed again in that functional, on its own lattice, and HSE06's are single points on the r²SCAN+rVV10 structures. Energies, gaps and charges are taken on four k-points that include Γ, after a search for lower electronic states, which also tries spin in the main method, and in the others if the gap is narrow. A gap is between the last filled and the first empty level there, a defect's included. The smooth cutoff is centred at 570 eV, or 510 eV in HSE06. The cell's edges are free and its angles held. The polar phase's long axis is a, its polar and spacer layers alternate along b, and its polar axis is c. Space groups are those of the pure oxides. The starting state was tested for a plateau by relaxing its atoms further, towards 0.001 eV/Å, and then its cell if they moved, and any fall of over 0.5 meV per formula unit was kept. The reversed states and any minimum on a route weren't tested so. The cations are in one fixed quasi-random arrangement. The 4f shell of Gd is held in the core. Coordinations are Hoppe's effective ones, with their weighted bond lengths. The dopants' and vacancies' sites aren't searched again in the reversed state, so it can differ in energy. Uniform reversal is a climbing elastic band on which the rows of anions along c are held in step, as is the ions' net shift along a and b. The atoms are otherwise free. A barrier is its top over the starting state. That top wasn't tested for a second unstable direction, so a lower way may lie beside it. The polarisation is half the charge that a reversal moves along c, by Berry phases. Those phases, and the images' and the reversed state's energies, are at (¼, ¼, ¼). The steepest slope is the field along c at which the band's own path would run downhill throughout. Nothing is relaxed in a field, so it only estimates the intrinsic coercive field. Real films switch by nuclei and moving walls, at lower fields. The free path holds no atoms, and its barrier depends on the cell's size. It was searched with PET-MAD, on which its way between the saddles rests. The other methods have only the saddle that is highest in the main one.", "known_errors": ["The checks against measurements give mean differences, for r²SCAN+rVV10 unless another method is named. Our marks were set beforehand. A value's is in brackets, and changes between compositions or stresses have to be within 50% of their size, with 80% going the right way.", "The polarisation by the tetragonal route, against spontaneous ones inferred from Y-doped HfO2 films: 12% off on 3 values (mark 20%). This met our marks.", "That polarisation, against √3 times the remanent one of (111) HfO2 films with Ce, Y or Zr: 2.1 times as large on 5 values (mark 20%); the changes are 46% off; 2 of 2 go the right way. This missed our marks. A remanent value counts only the part of a film that is polar and switches.", "The steepest slope of a uniform reversal's energy against its polarisation, on the route where it's least, against the coercive fields along c of (111) HfO2 films with Ce, Y or Zr: 7.7 times as large on 5 values (mark 50%). This missed our marks. Films switch by nuclei and moving walls.", "Barriers have no measured values. Other dopants weren't checked, nor the effects of vacancies or strain.", "VASP's r²SCAN+rVV10 differs by 4% on 22 barriers (of 74 meV per formula unit on average).", "In undoped crystals, on 24 barriers (of 106 meV per formula unit on average), the differences from the RPA are 5% for r²SCAN+rVV10, 7% for r²SCAN, 5% for PBEsol, 9% for LDA and 12% for HSE06.", "The free path is searched twice, the second time harder, and the lower sound one is kept. ", "Our DFT code warns that the Berry phases' mesh is coarse, but 2×2×4 k-points changed 15 polarisations by 0.3% at most.", "Another quasi-random arrangement of the dopants changed 48 uniform barriers by 11% on average, and 37 meV per formula unit at most."], "starting_state": {"r²SCAN+rVV10": {"a_b_c_A": [5.273, 5.073, 5.107], "volume_per_cation_site_A3": 34.16, "by_element": {"Gd": {"coordination": 6.8, "bond_A": 2.295, "bader_charge_e": 2.21}, "Zr": {"coordination": 6.7, "bond_A": 2.144, "bader_charge_e": 2.69}, "Sc": {"coordination": 5.8, "bond_A": 2.118, "bader_charge_e": 2.1}, "O": {"coordination": 3.4, "bond_A": 2.145, "bader_charge_e": -1.35}}, "mean_anion_shifts_from_fluorite_A": {"tetragonal_along_a": 0.345, "polar_along_c": 0.272, "antipolar_along_c": 0.265}}, "gap_eV": {"r²SCAN+rVV10": 3.8, "HSE06": 4.94}}, "uniform_reversal": {"by the tetragonal structure": {"motion": "The threefold oxygens go back through their fluorite sites, and the same layers end polar.", "barrier_meV_per_formula_unit": {"r²SCAN+rVV10": 31.6, "r²SCAN": 31.8, "PBEsol": 31.3, "HSE06": 31.9}, "polarisation_uC_per_cm2": {"r²SCAN+rVV10": 49.1, "r²SCAN": 47.3, "PBEsol": 49.8, "LDA": 51.5}, "steepest_slope_as_a_field_there_and_back_MV_per_cm": {"r²SCAN+rVV10": [8.4, 7.2], "r²SCAN": [8.4, 6.9], "PBEsol": [8.3, 7.2], "LDA": [8.7, 8.3]}, "reversed_state's_energy_meV_per_formula_unit": {"r²SCAN+rVV10": 8.9, "r²SCAN": 9.3, "PBEsol": 8.6, "LDA": 8.1}, "r²SCAN+rVV10": {"tetragonal_minimum": "yes", "anions'_mean_travel_against_the_cations_A": 0.541, "effective_charge_of_an_anion_over_that_travel_e": -1.97, "images": {"charge_switched_uC_per_cm2": [0.0, 6.5, 12.7, 18.6, 24.0, 35.5, 47.8, 59.6, 68.4, 75.1, 84.3, 91.6, 98.2], "energy_meV_per_formula_unit": [0.0, 5.2, 16.0, 24.4, 18.1, 9.3, 17.3, 28.0, 31.5, 24.7, 13.9, 8.9], "largest_force_left_eV_per_A": 0.06}}, "top": {"r²SCAN+rVV10": {"a_b_c_A": [5.241, 5.098, 5.107], "volume_per_cation_site_A3": 34.12, "by_element": {"Gd": {"coordination": 7.2, "bond_A": 2.305, "bader_charge_e": 2.21}, "Zr": {"coordination": 6.4, "bond_A": 2.139, "bader_charge_e": 2.69}, "Sc": {"coordination": 5.7, "bond_A": 2.115, "bader_charge_e": 2.11}, "O": {"coordination": 3.3, "bond_A": 2.142, "bader_charge_e": -1.35}}, "mean_anion_shifts_from_fluorite_A": {"tetragonal_along_a": 0.292, "polar_along_c": -0.134, "antipolar_along_c": -0.108}}, "gap_eV": {"r²SCAN+rVV10": 4.09, "HSE06": 5.22}}}, "with the layers changing roles": {"motion": "The spacer layers turn polar as the polar ones turn into spacers. Halfway is the Pbcn structure, or the tetragonal one where the antipolar shift vanishes.", "barrier_meV_per_formula_unit": {"r²SCAN+rVV10": 36.1, "r²SCAN": 35.5, "PBEsol": 35.6, "HSE06": 35.2}, "polarisation_uC_per_cm2": {"r²SCAN+rVV10": 48.7, "r²SCAN": 46.4, "PBEsol": 49.0, "LDA": 50.8}, "steepest_slope_as_a_field_there_and_back_MV_per_cm": {"r²SCAN": [8.4, 5.7], "PBEsol": [8.3, 5.8], "LDA": [9.8, 8.2]}, "reversed_state's_energy_meV_per_formula_unit": {"r²SCAN+rVV10": 18.8, "r²SCAN": 18.5, "PBEsol": 19.2, "LDA": 20.4}, "no_field": "In r²SCAN+rVV10 the band takes another way, or is too irregular for one.", "antipolar_shift_near_halfway_A": {"r²SCAN+rVV10": 0.02, "r²SCAN": 0.02, "PBEsol": 0.02, "LDA": 0.02}, "r²SCAN+rVV10": {"anions'_mean_travel_against_the_cations_A": 0.536, "effective_charge_of_an_anion_over_that_travel_e": -1.97, "images": {"charge_switched_uC_per_cm2": [0.0, 6.0, 1.6, 6.7, 12.6, 18.9, 26.0, 33.5, 42.0, 55.1, 63.8, 71.3, 76.0, 85.0, 91.2, 97.3], "energy_meV_per_formula_unit": [0.0, 4.4, 0.4, 5.5, 15.5, 24.4, 27.1, 21.7, 13.3, 14.8, 26.0, 34.6, 36.1, 29.7, 22.3, 18.8], "largest_force_left_eV_per_A": 0.06}}, "top": {"r²SCAN+rVV10": {"a_b_c_A": [5.248, 5.106, 5.104], "volume_per_cation_site_A3": 34.19, "by_element": {"Gd": {"coordination": 7.3, "bond_A": 2.31, "bader_charge_e": 2.21}, "Zr": {"coordination": 6.4, "bond_A": 2.137, "bader_charge_e": 2.69}, "Sc": {"coordination": 5.3, "bond_A": 2.101, "bader_charge_e": 2.1}, "O": {"coordination": 3.2, "bond_A": 2.141, "bader_charge_e": -1.35}}, "mean_anion_shifts_from_fluorite_A": {"tetragonal_along_a": 0.298, "polar_along_c": -0.139, "antipolar_along_c": 0.12}}, "gap_eV": {"r²SCAN+rVV10": 4.09, "HSE06": 5.21}}}, "across the cation planes": {"motion": "The threefold oxygens go on through a plane of cations, by the Pbcm structure. That moves charge the opposite way to the other two routes.", "barrier_meV_per_formula_unit": {"r²SCAN+rVV10": 131.8, "r²SCAN": 142.7, "PBEsol": 134.5, "LDA": 132.4, "HSE06": 162.2}, "polarisation_uC_per_cm2": {"r²SCAN+rVV10": 66.2, "r²SCAN": 67.4, "PBEsol": 66.1, "LDA": 66.2}, "steepest_slope_as_a_field_there_and_back_MV_per_cm": {"r²SCAN+rVV10": [14.7, 14.1], "r²SCAN": [15.5, 14.9], "PBEsol": [15.2, 14.7], "LDA": [15.6, 14.9]}, "reversed_state's_energy_meV_per_formula_unit": {"r²SCAN+rVV10": 2.8, "r²SCAN": 2.8, "PBEsol": 2.7, "LDA": 2.6}, "r²SCAN+rVV10": {"anions'_mean_travel_against_the_cations_A": 0.713, "effective_charge_of_an_anion_over_that_travel_e": -2.01, "images": {"charge_switched_uC_per_cm2": [0.0, 8.1, 18.5, 31.8, 48.1, 66.5, 84.5, 100.6, 114.0, 124.3, 132.4], "energy_meV_per_formula_unit": [0.0, 7.7, 34.1, 75.4, 114.4, 131.8, 114.4, 73.9, 34.1, 10.0, 2.8], "largest_force_left_eV_per_A": 0.08}}, "top": {"r²SCAN+rVV10": {"a_b_c_A": [5.3, 5.027, 5.016], "volume_per_cation_site_A3": 33.4, "by_element": {"Gd": {"coordination": 6.7, "bond_A": 2.306, "bader_charge_e": 2.2}, "Zr": {"coordination": 6.1, "bond_A": 2.127, "bader_charge_e": 2.67}, "Sc": {"coordination": 5.0, "bond_A": 2.05, "bader_charge_e": 2.08}, "O": {"coordination": 3.1, "bond_A": 2.116, "bader_charge_e": -1.34}}, "mean_anion_shifts_from_fluorite_A": {"tetragonal_along_a": 0.356, "polar_along_c": 0.619, "antipolar_along_c": 0.62}}, "gap_eV": {"r²SCAN+rVV10": 3.69, "HSE06": 4.77}}}}, "easiest_uniform_route": {"r²SCAN+rVV10": "by the tetragonal structure", "r²SCAN": "by the tetragonal structure", "PBEsol": "by the tetragonal structure", "HSE06": "by the tetragonal structure"}, "lowest_free_path_found": {"search": "PET-MAD relaxed 14 paths, towards 3 reversed states. The one that was kept, by its r²SCAN+rVV10 top, began as the route by the tetragonal structure, taken as a moving front. It has 2 high summits in PET-MAD, of which r²SCAN+rVV10 refined 1.", "barrier_meV_per_formula_unit": {"r²SCAN+rVV10": 27.6, "r²SCAN": 28.1, "PBEsol": 27.1, "LDA": 22.7, "HSE06": 27.9}, "r²SCAN+rVV10": {"barrier_eV_per_cell": 0.88, "barrier_over_the_lowest_uniform_one": 0.87, "rows_of_oxygen_at_the_top": {"under a fifth of the way": 0, "on their way": 5, "over four fifths of the way": 3}}, "top": {"r²SCAN+rVV10": {"a_b_c_A": [5.24, 5.095, 5.11], "volume_per_cation_site_A3": 34.11, "by_element": {"Gd": {"coordination": 7.4, "bond_A": 2.318, "bader_charge_e": 2.21}, "Zr": {"coordination": 6.4, "bond_A": 2.141, "bader_charge_e": 2.69}, "Sc": {"coordination": 5.6, "bond_A": 2.108, "bader_charge_e": 2.1}, "O": {"coordination": 3.3, "bond_A": 2.144, "bader_charge_e": -1.35}}, "mean_anion_shifts_from_fluorite_A": {"tetragonal_along_a": 0.293, "polar_along_c": -0.137, "antipolar_along_c": -0.112}}, "gap_eV": {"r²SCAN+rVV10": 4.1, "HSE06": 5.24}}}, "changes": {"from": "ZrO2, stress-free", "the barrier to uniform reversal by the tetragonal structure, in meV per formula unit": {"r²SCAN+rVV10": -10.6, "r²SCAN": -9.0, "PBEsol": -10.2, "HSE06": -9.2, "methods_agree_on_the_sign": "yes"}, "the barrier to uniform reversal with the layers changing roles, in meV per formula unit": "Not compared, as the two cases' bands pass by different structures halfway.", "the barrier to uniform reversal across the cation planes, in meV per formula unit": {"r²SCAN+rVV10": 2.7, "r²SCAN": 0.3, "PBEsol": -0.3, "LDA": 1.7, "HSE06": -1.6, "methods_agree_on_the_sign": "too close to tell"}, "the barrier on the lowest free path found, in meV per formula unit": {"r²SCAN+rVV10": -14.6, "r²SCAN": -12.7, "PBEsol": -14.5, "LDA": -15.6, "HSE06": -13.0, "methods_agree_on_the_sign": "yes", "note": "The two paths differ in kind, as only one has its rows in step at its top."}, "the polarisation that reverses by the tetragonal structure, in μC/cm²": {"r²SCAN+rVV10": -4.6, "r²SCAN": -4.4, "PBEsol": -4.7, "LDA": -4.9, "methods_agree_on_the_sign": "yes"}, "the polarisation that reverses across the cation planes, in μC/cm²": {"r²SCAN+rVV10": -0.3, "r²SCAN": -0.4, "PBEsol": -0.1, "LDA": 0.1, "methods_agree_on_the_sign": "too close to tell"}}, "r²SCAN+rVV10_structure_at_the_top_by_the_tetragonal_structure": {"cell_A": [[10.482, 0.0, 0.0], [0.0, 10.197, 0.0], [0.0, 0.0, 10.214]], "fractional_positions": {"Gd": "0.9923 0.0022 0.0252", "Zr": "0.9935 0.0060 0.5274; 0.0152 0.2485 0.2752; 0.0027 0.2531 0.7744; 0.9952 0.5047 0.0302; 0.9931 0.5030 0.5240; 0.0113 0.7468 0.2767; 0.0083 0.7443 0.7786; 0.2587 0.0036 0.2766; 0.2547 0.9994 0.7720; 0.2356 0.2363 0.0097; 0.2402 0.2473 0.5253; 0.2590 0.5065 0.7792; 0.2414 0.7432 0.0308; 0.2408 0.7441 0.5292; 0.4922 0.0035 0.0243; 0.4915 0.0052 0.5272; 0.5116 0.2422 0.2818; 0.5022 0.2494 0.7783; 0.5097 0.5107 0.0163; 0.4922 0.5037 0.5221; 0.5079 0.7434 0.2745; 0.5051 0.7521 0.7725; 0.7631 0.0077 0.2824; 0.7571 0.0047 0.7745; 0.7381 0.2454 0.0304; 0.7421 0.2451 0.5307; 0.7603 0.5051 0.2768; 0.7602 0.5080 0.7769; 0.7436 0.7537 0.0241; 0.7427 0.7465 0.5246", "Sc": "0.2536 0.5162 0.2912", "O": "0.1480 0.1178 0.1491; 0.1084 0.1175 0.3962; 0.1444 0.1126 0.6429; 0.1124 0.1276 0.8907; 0.1046 0.3607 0.1258; 0.1638 0.3639 0.3825; 0.0844 0.3571 0.6246; 0.1581 0.3661 0.8747; 0.1473 0.6106 0.1491; 0.1079 0.6201 0.4024; 0.1453 0.6121 0.6504; 0.1091 0.6181 0.9008; 0.0976 0.8507 0.1352; 0.1701 0.8624 0.3820; 0.0863 0.8585 0.6296; 0.1600 0.8615 0.8809; 0.3921 0.1525 0.1415; 0.3589 0.1359 0.3987; 0.3938 0.1337 0.6492; 0.3547 0.1250 0.8939; 0.4133 0.3949 0.3631; 0.3383 0.3881 0.6326; 0.3992 0.3771 0.9073; 0.3962 0.6105 0.1505; 0.3595 0.6420 0.4032; 0.3957 0.6311 0.6503; 0.3618 0.6315 0.8995; 0.3388 0.8921 0.1256; 0.4219 0.8974 0.3699; 0.3398 0.8875 0.6260; 0.4098 0.8890 0.8751; 0.6408 0.1112 0.1512; 0.6115 0.1131 0.4034; 0.6411 0.1196 0.6529; 0.6008 0.1277 0.9026; 0.5758 0.3597 0.1296; 0.6671 0.3569 0.3777; 0.5834 0.3600 0.6283; 0.6545 0.3747 0.8844; 0.6507 0.6157 0.1433; 0.6068 0.6119 0.3940; 0.6453 0.6151 0.6441; 0.6109 0.6269 0.8923; 0.5793 0.8519 0.1214; 0.6677 0.8540 0.3718; 0.5883 0.8619 0.6275; 0.6551 0.8732 0.8836; 0.8858 0.1469 0.1572; 0.8599 0.1361 0.4062; 0.8943 0.1347 0.6510; 0.8483 0.1403 0.8960; 0.8356 0.3963 0.1219; 0.9168 0.3943 0.3718; 0.8370 0.3906 0.6287; 0.9125 0.3944 0.8767; 0.8994 0.6349 0.1506; 0.8568 0.6342 0.4000; 0.8957 0.6356 0.6485; 0.8581 0.6334 0.9013; 0.8311 0.8890 0.1328; 0.9209 0.8957 0.3724; 0.8322 0.8985 0.6153; 0.9009 0.8828 0.8649"}}, "run_times": ["tighter r²SCAN+rVV10 relaxations of the phases in our DFT code, 12 runs (95 atoms): 54 to 200 s each on 8 vCPUs (AMD EPYC, Intel Xeon).", "one route's r²SCAN+rVV10 relaxations and elastic bands in our DFT code, with starts and steps from PET-MAD, 3 runs (95 atoms): 920 to 2,652 s each on 8 vCPUs (Intel Xeon).", "a search for paths with PET-MAD, and its r²SCAN+rVV10 saddles in our DFT code, 2 runs (95 atoms): 885 to 2,271 s each on 16 vCPUs (Intel Xeon).", "r²SCAN+rVV10 single points in our DFT code, with a search for lower electronic states and Bader charges (95 atoms): 1,707 s on 8 vCPUs (AMD EPYC).", "the phases, bands and saddle relaxed again in r²SCAN, in our DFT code, with steps from PET-MAD (95 atoms): 2,233 s on 8 vCPUs (Intel Xeon).", "tighter r²SCAN relaxations of the phases in our DFT code (95 atoms): 145 s on 8 vCPUs (AMD EPYC).", "r²SCAN single points in our DFT code, with a search for lower electronic states (95 atoms): 1,055 s on 8 vCPUs (Intel Xeon).", "the phases, bands and saddle relaxed again in PBEsol, in our DFT code, with steps from PET-MAD (95 atoms): 1,504 s on 8 vCPUs (Intel Xeon).", "tighter PBEsol relaxations of the phases in our DFT code (95 atoms): 330 s on 8 vCPUs (Intel Xeon).", "PBEsol single points in our DFT code, with a search for lower electronic states (95 atoms): 566 s on 8 vCPUs (Intel Xeon).", "the phases, bands and saddle relaxed again in LDA, in our DFT code, with steps from PET-MAD (95 atoms): 2,816 s on 8 vCPUs (Intel Xeon).", "tighter LDA relaxations of the phases in our DFT code (95 atoms): 122 s on 8 vCPUs (Intel Xeon).", "LDA single points in our DFT code, with a search for lower electronic states (95 atoms): 1,249 s on 8 vCPUs (Intel Xeon).", "HSE06 single points in our DFT code, with a search for lower electronic states (95 atoms): 2,300 s on 16 vCPUs (AMD EPYC).", "r²SCAN+rVV10 single points in our DFT code, with a search for lower electronic states and Berry phases (95 atoms): 4,777 s on 8 vCPUs (Intel Xeon).", "r²SCAN single points in our DFT code, with a search for lower electronic states and Berry phases (95 atoms): 2,438 s on 8 vCPUs (Intel Xeon).", "PBEsol single points in our DFT code, with a search for lower electronic states and Berry phases (95 atoms): 2,351 s on 8 vCPUs (Intel Xeon).", "LDA single points in our DFT code, with a search for lower electronic states and Berry phases (95 atoms): 1,552 s on 8 vCPUs (Intel Xeon).", "r²SCAN+rVV10 single points in our DFT code, with a search for lower electronic states, 2 runs (95 atoms): 297 to 346 s each on 8 vCPUs (Intel Xeon)."]}